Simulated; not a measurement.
{"formula": "LaPSe4", "space_group": "P2_1/m", "property": "spin–orbit splittings at the band edges", "method": {"name": "r²SCAN with spin–orbit coupling", "program": "dft", "known_error": "In our tests on 11 semiconductors with no atom heavier than tellurium, r²SCAN's split-off energies were typically 5% under the measured ones (in Carrier and Wei, arXiv:cond-mat/0403409), while its gaps are usually too narrow, and its spin splittings have had only one test against measurement (Sakano et al., arXiv:1205.3005)."}, "notes": ["The bands, and so the gap, were made self-consistent with spin–orbit coupling, with no atom moved.", "The crystal has an inversion, which with time reversal keeps every level twofold, so no band's spins are split.", "Coordinates of k are in the reciprocal axes of the conventional cell.", "The remaining notes are on the crystal's structure and ground state.", "The gap in r²SCAN+rVV10 is typically 20 to 30% too narrow, by our tests."], "caution": "The crystal's structure or ground state is in some doubt; see the notes after the results.", "structure": {"cell": {"a": 6.877, "b": 6.819, "c": 7.355, "beta": 93.87}, "sites": [["La", "2e", 0.2149, 0.25, 0.435], ["P", "2e", 0.705, 0.25, 0.2842], ["Se", "2e", 0.4435, 0.25, 0.1047], ["Se", "2e", 0.6469, 0.25, 0.5808], ["Se", "4f", 0.1039, 0.0037, 0.7639]], "relaxed_in": "r²SCAN+rVV10", "starting_structure": "a calculated one from the Open Quantum Materials Database"}, "values": {"r²SCAN_gap_without_the_coupling_eV": 1.63, "r²SCAN_gap_with_the_coupling_eV": 1.61, "valence_top_at": "Γ", "conduction_bottom_at": "near k = (0.52, 0, −0.46)", "valence_spin_splitting_meV": 0, "valence_spin_splitting_coefficient_α_eV_Å": 0, "conduction_spin_splitting_meV": 0, "conduction_spin_splitting_coefficient_α_eV_Å": 0}, "ground_state": {"method": "r²SCAN+rVV10", "program": "dft", "energy_above_hull_meV_per_atom": 37, "magnetic_order": "none"}, "notes_on_the_results": {"notes": ["Without the coupling, neither edge is a threefold level that lies clear of the other bands, so no split-off energy is given.", "The remaining notes are on the crystal's structure and ground state.", "The crystal's relaxation began in space group P-1 with 12 atoms in the primitive cell, and ended within 0.03 Å of the higher symmetry of space group P2_1/m.", "The crystal lies 37 meV per atom above another structure of this formula, one built by analogy with a form of LaPS₄, in space group I4_1/acd."]}, "run_times": {"this_property": ["r²SCAN single point, 2 runs (12 atoms): 9 s (36 k-points) and 30 s (120 k-points) on 4 vCPUs.", "r²SCAN single point with band energies, 2 runs (12 atoms, 36 k-points): 8 s (bands at 82 k-points) and 10 s (bands at 105 k-points) on 16 vCPUs (AMD EPYC).", "r²SCAN+SOC single point with band energies (12 atoms, 36 k-points, with a search for the band edges over many further k-points): 24 s on 16 vCPUs (AMD EPYC).", "Together these used 14 vCPU-minutes."]}}